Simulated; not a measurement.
{"formula": "RhIr5B4", "space_group": "C2/m", "property": "relaxed structure and formation energy", "method": {"name": "r²SCAN", "program": "our DFT code", "known_error": "On alloys and other crystals with few anions or none in our tests, it missed measured formation enthalpies by 0.05 eV per atom and volumes by 1.5% on average. Its competing phases and elements may have used any of our builds. Put on one zero, their energies agreed within 0.13 meV per atom in nine of ten, but about one magnetic run in fifty ended in another state."}, "notes": ["A learned potential took the relaxation's first steps, and DFT finished it. No distortion of lower symmetry was looked for, except any that an order of spins or orbitals brings, so the crystal may be unstable against one.", "The values with spin–orbit coupling rest on a further run, with no atom moved. All the others leave it out. In our tests on six compounds, our DFT code and VASP differed by 0.01 eV per atom on average in the coupling's effect on the formation energy.", "The hull is built from a list of measured and predicted phases of these elements, in the same method. Most of those were relaxed by a learned potential and then loosely by DFT, which in a few left the potential's cell as it was.", "In our tests the cohesive energies of 22 transition metals missed by 0.4 eV per atom on average, and a compound carries its elements' errors in proportion.", "The states at the Fermi level are averaged over about 0.1 eV.", "A label such as Ir1 counts that element's sites, in the structure's order.", "The formation energy is relative to fcc Rh, fcc Ir and α-rhombohedral B.", "Our list of phases has no other structure of this formula, so none was compared."], "structure": {"cell": {"a": 15.509, "b": 2.828, "c": 5.708, "beta": 111.32}, "sites": [["Rh", "2a", 0, 0, 0], ["Ir", "2c", 0, 0, 0.5], ["Ir", "4i", 0.3287, 0, 0.3323], ["Ir", "4i", 0.3292, 0, 0.8274], ["B", "4i", 0.1261, 0, 0.8758], ["B", "4i", 0.4324, 0, 0.683]], "relaxed_in": "r²SCAN", "before_relaxation": {"source": "a calculated one from the Alexandria database", "space_group": "C2/m", "cell": {"a": 15.607, "b": 2.856, "c": 5.734, "beta": 111.21}, "sites": [["Rh", "2a", 0, 0, 0], ["Ir", "2c", 0, 0, 0.5], ["Ir", "4i", 0.3286, 0, 0.3327], ["Ir", "4i", 0.329, 0, 0.8278], ["B", "4i", 0.1264, 0, 0.8755], ["B", "4i", 0.4329, 0, 0.6836]]}}, "values": {"formation_energy_eV_per_atom": -0.263, "energy_above_hull_meV_per_atom": 6, "cohesive_energy_eV_per_atom": 6.84, "band_gap_eV": 0.0, "states_at_fermi_level_per_eV_per_atom": 0.33, "unenhanced_sommerfeld_coefficient_mJ_per_K2_per_mol_of_atoms": 0.78, "density_g_per_cm3": 15.77, "volume_Å3_per_atom": 11.66, "magnetic_order": "none", "formation_energy_with_spin_orbit_eV_per_atom": -0.244, "band_gap_with_spin_orbit_eV": 0.0, "states_at_fermi_level_with_spin_orbit_per_eV_per_atom": 0.35, "dimensions_of_bonding": 3, "is_polar": false, "nearest_neighbours_Å": {"Ir–B": 2.05, "Rh–B": 2.23}, "neighbours": {"Rh": "6 B (4 at 2.23 and 2 at 2.31 Å), 2 Rh at 2.83 Å and 6 Ir (4 at 2.84 and 2 at 2.85 Å) [RhB₆ octahedron, angles 79 to 101°]", "Ir1": "6 B (4 at 2.23 and 2 at 2.32 Å), 6 Ir (2 at 2.83 and 4 at 2.85 Å) and 2 Rh at 2.85 Å [IrB₆ octahedron, angles 79 to 101°]", "Ir2": "3 B (1 at 2.06 and 2 at 2.12 Å) and 8 Ir at 2.68 to 2.89 Å", "Ir3": "3 B (1 at 2.05 and 2 at 2.12 Å), 6 Ir at 2.68 to 2.89 Å and 2 Rh at 2.84 Å", "B1": "5 Ir (4 at 2.12 and 1 at 2.32 Å) and 1 Rh at 2.31 Å", "B2": "4 Ir (1 at 2.05, 1 at 2.06 and 2 at 2.23 Å) and 2 Rh at 2.23 Å"}, "lowest_mixture_of_other_formulas": [{"formula": "Ir2B", "space_group": "P2_1/m", "share_of_atoms": 0.45, "formation_energy_eV_per_atom": -0.202, "structure_is_from": "our own calculations"}, {"formula": "Ir4B3", "space_group": "Fmm2", "share_of_atoms": 0.35, "formation_energy_eV_per_atom": -0.26, "structure_is_from": "our own calculations"}, {"formula": "RhB", "space_group": "P6_3/mmc", "share_of_atoms": 0.2, "formation_energy_eV_per_atom": -0.435, "structure_is_from": "the Materials Project"}], "energy_above_that_mixture_meV_per_atom": 6}, "notes_on_the_results": {"notes": ["The relaxed crystal is itself among the listed phases, one from Alexandria.", "No lower state came from starting with parallel or opposed spins."]}, "run_times": {"relaxation_and_ground_state": ["The learned potential PET-MAD, first guess at the structure, which DFT may not use (10 atoms): 14 s on 4 vCPUs (Intel Xeon).", "Our DFT code, r²SCAN single point, 4 runs (10 atoms): from 12 s (384 k-points, light settings) to 16 s (320 k-points, light settings) on 4 vCPUs (AMD EPYC), summing to 55 s.", "Our DFT code, r²SCAN single point, 8 runs: from 9 s (10 atoms, 320 k-points, spin-polarised, light settings) to 25 s (20 atoms, 192 k-points, spin-polarised, light settings) on 16 vCPUs (AMD EPYC), summing to 1.9 min.", "Our DFT code, r²SCAN relaxation, 2 runs (10 atoms): 10 s (320 k-points, 7 steps) and 20 s (784 k-points, 5 steps) on 16 vCPUs (AMD EPYC).", "Our DFT code, r²SCAN single point with band energies (10 atoms, 405 k-points, bands at 483 k-points): 10 s on 16 vCPUs (AMD EPYC).", "Our DFT code, r²SCAN single point with density of states (10 atoms, 200 k-points, 1,600-point k-mesh for the density of states): 9 s on 16 vCPUs (AMD EPYC).", "Our DFT code, r²SCAN+SOC single point with density of states (10 atoms, 200 k-points, 1,600-point k-mesh for the density of states): 36 s on 16 vCPUs (AMD EPYC).", "Together these used 58 vCPU-minutes."]}}